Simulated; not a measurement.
{"material": "amorphous Si₉₅H₅ at 2.243 g/cm³", "nominal_atomic_percent": {"H": 5.0, "Si": 95.0}, "how_its_cells_were_made": "Learned potentials (NEPs) cooled 6 melts of about 104 atoms (starting temperature 2100 to 2300 K) at 4.7 to 300 K/ps, at the stated density. Of several coolings of each, the amorphous one of lowest energy was annealed by the learned potential PET-MAD. The amorphous ones were 2 from NEP89 and 4 from the NEP fitted to PBEsol. VASP, in r²SCAN+rVV10 without spin, then relaxed each glass's atoms at 0 K. Springs hindered gas molecules from forming while it was hot. The density is an input. So fast a quench leaves far more dangling bonds than a real film has, and the composition may really crystallise or unmix.", "cell": "Number 5 of 6. One cell's values scatter about the glass's.", "atoms_in_the_cell": {"H": 6, "Si": 99}, "structure": {"method": "A learned potential's quench, last relaxed in r²SCAN+rVV10 by our DFT code.", "cubic_cell_side_angstrom": 12.73, "positions_angstrom": {"H": [[7.12, 12.31, 9.74], [8.15, 10.03, 4.62], [5.0, 12.02, 12.52], [11.39, 10.81, 3.96], [10.0, 9.57, 12.69], [9.73, 6.3, 8.76]], "Si": [[2.97, 4.01, 2.68], [7.19, 7.22, 3.74], [10.43, 5.2, 4.16], [3.89, 9.21, 0.47], [12.7, 6.43, 7.67], [2.67, 2.81, 4.66], [3.06, 2.16, 1.18], [1.76, 10.72, 8.59], [10.61, 9.47, 8.12], [6.29, 8.98, 6.95], [4.57, 10.57, 3.97], [0.61, 2.06, 3.68], [12.44, 4.22, 3.52], [6.54, 2.36, 4.74], [10.67, 7.3, 10.97], [8.45, 5.29, 2.95], [2.48, 11.54, 3.39], [0.56, 3.37, 9.51], [10.05, 8.17, 6.23], [11.77, 11.7, 5.27], [4.54, 10.39, 6.27], [0.09, 7.3, 9.89], [0.42, 5.78, 0.5], [1.95, 0.01, 7.3], [0.78, 1.66, 1.25], [3.77, 7.32, 11.85], [9.78, 1.24, 3.12], [1.0, 1.13, 9.1], [0.73, 7.63, 4.03], [1.77, 6.25, 11.29], [2.16, 10.67, 12.67], [5.22, 7.0, 7.72], [9.64, 5.14, 11.06], [4.84, 6.8, 3.95], [11.49, 1.24, 4.77], [4.42, 1.32, 4.82], [10.1, 2.95, 1.28], [5.55, 10.62, 12.35], [1.29, 5.72, 2.69], [4.71, 1.34, 8.83], [11.06, 3.42, 10.35], [9.63, 10.45, 11.52], [7.79, 0.39, 4.38], [8.08, 1.31, 11.92], [4.09, 0.42, 2.61], [11.38, 2.79, 6.61], [8.18, 1.65, 7.99], [7.85, 8.43, 1.82], [2.33, 9.68, 6.62], [2.56, 4.21, 10.34], [10.49, 11.59, 7.22], [4.27, 0.03, 6.84], [3.69, 2.64, 11.69], [6.89, 1.08, 9.84], [4.13, 3.66, 8.46], [3.6, 6.35, 6.07], [2.75, 4.15, 6.57], [6.16, 11.97, 2.97], [3.1, 11.12, 10.48], [10.46, 12.39, 1.52], [1.33, 11.5, 5.43], [11.11, 7.46, 4.23], [7.96, 8.73, 5.35], [11.61, 7.56, 0.41], [6.79, 3.62, 2.79], [0.5, 4.17, 7.33], [10.43, 1.84, 11.96], [1.69, 9.33, 2.77], [3.04, 0.74, 10.35], [5.21, 5.85, 0.25], [5.74, 3.94, 11.74], [7.24, 7.41, 10.52], [12.32, 3.69, 1.24], [7.35, 5.04, 10.16], [3.97, 8.66, 2.77], [7.5, 3.47, 6.62], [7.3, 6.94, 0.08], [9.69, 4.34, 6.19], [11.57, 0.07, 9.01], [10.2, 8.28, 2.22], [11.67, 11.35, 10.87], [5.03, 7.93, 9.92], [0.37, 9.44, 0.81], [5.3, 10.27, 10.04], [10.32, 6.22, 7.39], [12.6, 9.64, 9.44], [8.91, 9.06, 9.79], [10.39, 2.03, 8.6], [8.21, 12.29, 6.83], [1.55, 7.52, 6.21], [12.06, 0.26, 12.64], [4.97, 5.06, 2.43], [11.31, 10.33, 2.12], [7.19, 10.49, 8.49], [7.22, 3.03, 0.53], [8.7, 4.88, 0.57], [7.13, 10.63, 1.31], [8.59, 11.98, 0.17], [6.21, 4.85, 8.09]]}}, "density": {"method": "It's an input.", "g_per_cm3": 2.24}, "pressure": {"method": "The static pressure at that density, in r²SCAN+rVV10 by our DFT code.", "known_error": "It was within 1.5 GPa of VASP's in 19 films. It depends on the quench, and isn't a prediction of a deposited film's stress.", "gpa": -0.9}, "thermal_conductivity": {"method": "Calculated by the harmonic theory of Allen and Feldman, in r²SCAN+rVV10 without spin, by our plane-wave PAW DFT code. That relaxed the cell's atoms again at its volume, to 0.003 eV/Å, and found its force constants by perturbation theory, at 500 eV and the k-point (¼, ¼, ¼). They were interpolated to 4×4×4 wavevectors. The long-ranged forces of the Born charges are left out in this cell, where the filled and empty levels at that k-point, which may be a defect's, lie within 0.5 eV, and the levels there are smeared by 0.05 eV. A mode's diffusivity sums its couplings to the others by the heat flux, and we gave that sum's delta function a Gaussian's standard deviation of 1.1 meV, which is four spacings of the lower half of the modes. The modes have Bose–Einstein statistics, and the structure is frozen at every temperature. Anharmonicity, the long free paths of sound waves, any electrons' heat and a film's interfaces are left out.", "known_error": "It failed its check, and can read far too low. For 17 films of silicon nitride, silicon and carbon at room temperature, it gave a median 0.7 of the measured value, and 0.4 to 1.0 for eight in ten. It told them apart no better than one constant does. Hydrogenated silicon came out at a third of the measured value, and a bulk diamond-like carbon at under a tenth. Three carbon films read 0.8 to 1.5 at room temperature, and 0.4 to 0.9 at 100 K.", "cautions": ["Some of these results are doubtful; see the notes after them."], "at_300_k_w_per_m_k": 0.698, "along_x_y_and_z_at_300_k_w_per_m_k": [0.699, 0.654, 0.74], "by_temperature_w_per_m_k": {"100 K": 0.426, "150 K": 0.556, "200 K": 0.628, "250 K": 0.671, "300 K": 0.698, "400 K": 0.727, "500 K": 0.741, "600 K": 0.749}, "notes_on_the_results": {"cautions": ["In this cell, halving or doubling the Gaussian changes the value at 100 K by 14%."]}}, "run_times": ["r²SCAN+rVV10 relaxation, perturbation theory and Allen–Feldman sums in our DFT code (105 atoms): 1,600 s on 16 vCPUs (AMD EPYC)."]}